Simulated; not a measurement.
{"title": "On YF₃(010), one Y atom takes 3 C₂H₅ in exchange for the surface's halide", "sort": "ligand exchange", "process": "A model of a step in thermal atomic layer etching. Materials and reagents are varied systematically, so this pair needn't be a known or workable etch.", "surface": "YF₃(010). The reacting atom is one of the top Y atoms, chosen for its low coordination. It starts with 8 F as neighbours, of which no F is terminal.", "notation": "Each energy is that of its equation's right side less the left, so it's negative where energy is released. What isn't in square brackets is a gas.", "series": [{"series": "On fluorides and fluorinated surfaces, a metal atom takes 3 C₂H₅ in exchange for the surface's halide", "what_changes": "the surface", "here": "YF₃(010)"}, {"series": "On YF₃(010), one Y atom takes 3 of an anionic ligand in exchange for the surface's halide", "what_changes": "the ligand", "here": "C₂H₅"}, {"series": "On YF₃(010), one Y atom takes one C₂H₅ after another", "what_changes": "their number", "here": 3}, {"series": "On fluorides and fluorinated surfaces, a metal atom takes as many C₂H₅ as its valence", "what_changes": "the surface", "here": "YF₃(010)"}], "method": {"slab": "The slab was cut from the crystal, at r²SCAN+rVV10's lattice, as a stoichiometric and nonpolar one whose ending the learned potential PET-MAD chose. Both its sides were relaxed in r²SCAN+rVV10 before its lowest atoms were held. For this record DFT relaxed all but the 36 held atoms of the slab's 144 (Y₃₆F₁₀₈), in a periodic cell of 13.02 by 13.46 Å at 71° (1.66 nm²) that is 30 Å high.", "dft": "Plane-wave PAW DFT in our DFT code, with a cutoff of 570 eV (around which the plane waves fade out), the Γ point alone, Gaussian smearing of 0.02 eV and a dipole correction. Each gas is one molecule in a box, at the same cutoff. Structures were converged on r²SCAN+rVV10's own forces, to 0.03 eV/Å unless a doubt says otherwise, by our optimiser, in which a learned potential only chooses the next point. Each energy is then a single point with a search for lower electronic states, magnetic ones included. The values in HSE06-D3(BJ), rev-vdW-DF2, RPBE and ωB97M-V are such single points on r²SCAN+rVV10's structures, and not those methods' own minima or saddles. RPBE has no dispersion term, so can put a state that dispersion binds, as it does a large adsorbed molecule, far too high.", "search": "Each changed surface was searched with the potential PET-MAD-S 1.6, learned from r²SCAN without spin, with D3(BJ) added, in 432 to 480 relaxations from random starts, short hot dynamics, ligands placed anew and hops of anions. Only forms in which every ligand is whole and bonded to the reacting atom, and no other metal atom has moved by over 1.6 Å, were counted. Those counts include a deeper search, from new starts and with more moves of anions, for the surface with 2 C₂H₅ on its Y atom and 2 F fewer and the surface without its Y atom and 3 F. The vacancy was also searched without the limit on moves, which gained 0.1 eV at most. Molecules' shapes and spins were searched with the learned potential OrbMol-v2. DFT relaxed the lowest one or few of each, and its own lowest is given. A lower form may exist.", "crystal": "The bulk crystal is YF₃ in the space group Pnma, relaxed in r²SCAN+rVV10, with a 4×3×5 mesh of k-points."}, "known_errors": ["This sort missed our check against the temperatures at which chlorosilanes and TiCl₄ begin to etch fluoride powders, which tests only an order. Over 17 cases, the energy of an atom's whole removal from one flat face in r²SCAN+rVV10 put 28 of 38 like pairs (74%) in the measured order, where the mark was 75% and chance gives 50%. Those cases rest on seven slabs, and no other ligand or sort of surface was tested.", "A search with twice the effort and another seed led DFT to a form of one of the changed surfaces over 0.1 eV lower in 11 of 46 repeated cases (by up to 1.33 eV). Those repeats were made without any deeper search. On halides, slabs with 1.5 to 2.1 times the atoms changed 12 cases' energies by 0.076 eV on average (2.1% of their mean size), and by at most 0.22. VASP, on the same structures and where it found the same total moments, changed 26 cases' energies by 0.035 eV on average (1.3% of their mean size), and by at most 0.18. A finer k-mesh changed 24 cases' energies by 0.007 eV on average (0.2% of their mean size), and by at most 0.08.", "With two or more ligands on the atom, one search alone can miss a far lower form. ", "Molecules and crystals passed our check of the changes between like cases, against measured or tabulated enthalpies, which include the vibrations that these energies lack. r²SCAN+rVV10's mean errors, with their shares of the enthalpies' mean size, were 0.17 eV (5%) for 19 sublimations of halides, 0.10 eV (9%) for 13 gaseous dimers and adducts, 0.31 eV (33%) for 9 gas reactions that each exchange two to four F for Cl (half of it from InF₃ alone) and 0.33 eV (35%) for 4 reactions that form gaseous acetylacetonates. In the first two groups its values mostly lie above the enthalpies. On r²SCAN+rVV10's structures the four shares were 4, 8, 50 and 52% in HSE06-D3(BJ); 11, 10, 39 and 46% in rev-vdW-DF2; 43, 42, 41 and 53% in RPBE; 4, 5, 35 and 24% in ωB97M-V.", "Energies are electronic ones, extrapolated to no smearing, with no zero-point, thermal or entropy terms and no spin–orbit coupling. They hold for this slab and coverage, and the slab's size wasn't varied for this case.", "These are differences between minima. No barrier was calculated, nor any decomposition of the ligands, and each gas is the one written molecule, though some would condense or form larger ones."], "values": [{"quantity": "energy for the atom to leave as its plain halide", "definition": "[the starting surface] → [the surface without its Y atom and 3 F] + YF₃", "eV": {"r²SCAN+rVV10": 6.57, "HSE06-D3(BJ)": 5.97, "rev-vdW-DF2": 5.6, "RPBE": 3.51, "ωB97M-V": 6.66}, "agreement": "The 4 methods with dispersion agree on the sign, and span 1.06 eV, or 16% of r²SCAN+rVV10's value. RPBE, without dispersion, has the same sign as r²SCAN+rVV10."}, {"quantity": "energy of the whole removal from this site", "definition": "[the starting surface] + 3 C₂H₆ → [the surface without its Y atom and 3 F] + Y(C₂H₅)₃ + 3 HF", "eV": {"r²SCAN+rVV10": 14.72, "HSE06-D3(BJ)": 13.89, "rev-vdW-DF2": 13.64, "RPBE": 11.78, "ωB97M-V": 14.85}, "agreement": "The 4 methods with dispersion agree on the sign, and span 1.21 eV, or 8% of r²SCAN+rVV10's value. RPBE, without dispersion, has the same sign as r²SCAN+rVV10."}, {"quantity": "energy of the whole removal from the bulk crystal", "definition": "[one Y atom's share of the bulk crystal] + 3 C₂H₆ → Y(C₂H₅)₃ + 3 HF", "eV": {"r²SCAN+rVV10": 12.97, "HSE06-D3(BJ)": 12.42, "rev-vdW-DF2": 12.16, "RPBE": 10.89, "ωB97M-V": 13.01}, "agreement": "The 4 methods with dispersion agree on the sign, and span 0.85 eV, or 7% of r²SCAN+rVV10's value. RPBE, without dispersion, has the same sign as r²SCAN+rVV10."}], "notes": ["DFT gave no minimum for the Y atom with 3 C₂H₅ on it. As it relaxed the proposed forms, a ligand was no longer bonded to the reacting atom. So the values that need it aren't given.", "In the search for the surface with 2 C₂H₅ on its Y atom and 2 F fewer, the learned potential met a form 1.38 eV below its own lowest, in which a ligand broke up or bonded to another atom than a metal's, and which DFT didn't calculate. That potential is unreliable where electrons pass to such a metal: it put a hydride on ZrF₄ 2.2 eV lower with its H moved to an F, which in r²SCAN+rVV10 is 2.7 eV higher.", "With 2 C₂H₅, a form with a ligand on a neighbouring atom may lie lower."], "states": {"about": "All of these are r²SCAN+rVV10's, unless a key names another method. An atom's number is its place in the cell, and a bonded neighbour is any atom within about 1.3 times the sum of the covalent radii. A slab's gap and edges are those of the whole thin slab at its k-points, surface states and underside included, so they aren't the material's own. Where a molecule has no bound empty level, its LUMO is a state of its box. The dipole is the whole cell's, and is positive where its positive end is on top. Numbers differ from state to state. Positions are those of the reacting atom, its ligands and their bonded neighbours, or of the atoms around a vacancy, with the vacuum along +z.", "each": [{"state": "the starting surface", "formula": "Y₃₆F₁₀₈", "bonded_neighbours_Å": {"Y27": "8 F at 2.22 to 2.46"}, "bonds_that_tie_it_to_the_surface_Å": {"Y27": [2.22, 2.22, 2.26, 2.27, 2.28, 2.32, 2.39, 2.46]}, "bader_charges_e": {"Y27": 2.43}, "gap_eV": {"r²SCAN+rVV10": 7.86, "HSE06-D3(BJ)": 9.2}, "band_edges_from_the_vacuum_eV": {"r²SCAN+rVV10": {"highest_filled": -9.48, "lowest_empty": -1.62}, "HSE06-D3(BJ)": {"highest_filled": -10.58, "lowest_empty": -1.39}}, "dipole_e_Å": 0.01, "positions_Å": "Y27 10.50 5.57 14.11; F57 12.57 6.51 14.15; F61 10.30 7.43 12.80; F67 8.23 6.51 14.16; F95 11.31 3.32 14.16; F101 11.38 5.33 11.98; F102 9.23 4.24 12.80; F124 10.25 7.39 15.37; F128 9.29 4.20 15.37"}, {"state": "the surface with 2 C₂H₅ on its Y atom and 2 F fewer", "formula": "Y₃₆C₄H₁₀F₁₀₆", "other_starts_relaxed_by_dft_lie_higher_by_eV": [0.05, 0.05, 0.17], "bonded_neighbours_Å": {"Y27": "F100 2.24, F122 2.27, F57 2.28, F99 2.33, F126 2.38, F66 2.42, C150 2.63, C143 2.66"}, "bonds_that_tie_it_to_the_surface_Å": {"Y27": [2.24, 2.27, 2.28, 2.33, 2.38, 2.42]}, "ligands'_bonds_to_metal_atoms_Å": ["C₂H₅: C143–Y27 2.66, C143–Y28 2.54, C144–Y28 2.74", "C₂H₅: C150–Y11 2.53, C150–Y27 2.63"], "rise_from_its_starting_place_Å": 0.01, "bader_charges_e": {"Y27": 2.32, "C143": -0.47, "C150": -0.49, "sum over the ligands": -1.27}, "gap_eV": {"r²SCAN+rVV10": 4.61, "HSE06-D3(BJ)": 5.44}, "dipole_e_Å": 0.3}, {"state": "C₂H₆", "formula": "C₂H₆", "bonded_neighbours_Å": {"H1": "C2 1.09"}, "bader_charges_e": {"H1": -0.02, "C2": 0.06}}, {"state": "HF", "formula": "HF", "bonded_neighbours_Å": {"H1": "F2 0.92"}, "bader_charges_e": {"H1": 0.72, "F2": -0.72}}, {"state": "the surface without its Y atom and 3 F", "formula": "Y₃₅F₁₀₅", "other_starts_relaxed_by_dft_lie_higher_by_eV": [0.08, 0.15], "bonded_neighbours_Å": {"F100": "Y27 2.15, Y29 2.22", "F60": "Y11 2.14, Y12 2.28", "F99": "Y12 2.16, Y26 2.18", "F124": "Y11 2.20, Y30 2.24", "F93": "Y25 2.17, Y27 2.21", "Y27": "F100 2.15, F96 2.20, F93 2.21, F103 2.22, F107 2.28, F125 2.28, F102 2.41", "Y11": "F60 2.14, F124 2.20, F70 2.23, F121 2.24, F64 2.25, F66 2.28, F57 2.48", "F56": "Y8 2.17, Y34 2.24"}, "gap_eV": {"r²SCAN+rVV10": 7.24, "HSE06-D3(BJ)": 8.47}, "dipole_e_Å": 0.33, "positions_Å": "Y11 9.01 8.77 13.99; Y27 9.16 2.35 14.03; F56 13.67 7.05 15.16; F60 10.40 7.58 12.88; F93 11.24 2.96 14.44; F99 11.41 5.34 11.85; F100 9.31 4.11 12.81; F124 8.19 6.81 14.54"}, {"state": "Y(C₂H₅)₃", "formula": "YC₆H₁₅", "other_starts_relaxed_by_dft_lie_higher_by_eV": [0.08], "bonded_neighbours_Å": {"Y1": "H22 2.30, H6 2.30, H14 2.30, C9 2.33, C2 2.33, C16 2.33, C17 2.72, C3 2.72, C10 2.72"}, "bader_charges_e": {"Y1": 1.9, "C2": -0.42, "C9": -0.42, "C16": -0.42}, "homo_lumo_gap_eV": {"r²SCAN+rVV10": 3.55, "HSE06-D3(BJ)": 4.19}, "positions_Å": "Y1 8.05 10.04 9.29; C2 7.73 11.17 11.31; C3 8.99 10.48 11.80; H4 7.85 12.25 11.26; H5 6.86 10.93 11.93; H6 9.57 9.91 11.01; H7 8.80 9.72 12.56; H8 9.76 11.15 12.19; C9 6.81 8.11 8.86; C10 8.04 7.32 9.26; H11 6.54 7.95 7.82; H12 5.95 7.87 9.49; H13 7.94 6.80 10.21; H14 8.98 7.94 9.42; H15 8.39 6.60 8.51; C16 8.77 11.31 7.46; C17 10.13 10.65 7.64; H18 8.36 11.13 6.47; H19 8.82 12.39 7.64; H20 10.37 9.94 6.85; H21 10.97 11.33 7.75; H22 10.23 10.01 8.58"}, {"state": "YF₃", "formula": "YF₃", "bonded_neighbours_Å": {"Y1": "F2 1.99, F4 1.99, F3 1.99"}, "bader_charges_e": {"Y1": 2.32, "F4": -0.77}}]}, "run_times": ["r²SCAN+rVV10 relaxation in our DFT code, with the learned potential PET-MAD choosing the steps, 15 runs (140 to 162 atoms): 48 to 1,271 s each on 16 vCPUs (AMD EPYC, Intel Xeon).", "r²SCAN+rVV10 single point in our DFT code, with a search for lower electronic states, 15 runs (140 to 162 atoms): 97 to 655 s each on 16 vCPUs (AMD EPYC, Intel Xeon).", "search for low forms with the learned potential PET-MAD and D3(BJ), 9 runs (140 to 162 atoms): 1,370 to 5,103 s each on 16 vCPUs (AMD EPYC, Intel Xeon).", "search for low forms with the learned potential PET-MAD and D3(BJ) (144 atoms): 2,673 s on 32 vCPUs (AMD EPYC).", "rev-vdW-DF2 single point in our DFT code, with a search for lower electronic states, 4 runs (140 to 156 atoms): 47 to 141 s each on 16 vCPUs (AMD EPYC, Intel Xeon).", "RPBE single point in our DFT code, with a search for lower electronic states, 4 runs (140 to 156 atoms): 35 to 56 s each on 16 vCPUs (AMD EPYC).", "HSE06-D3(BJ) single point in our DFT code, with a search for lower electronic states, 2 runs (140 to 144 atoms): 19 to 22 s each on one H200.", "ωB97M-V single point in our DFT code, with a search for lower electronic states, 2 runs (140 to 144 atoms): 54 s each on one H200.", "HSE06-D3(BJ) single point in our DFT code, with a search for lower electronic states, 2 runs (140 to 156 atoms): 21 to 26 s each on one H100.", "ωB97M-V single point in our DFT code, with a search for lower electronic states, 2 runs (140 to 156 atoms): 56 to 100 s each on one H100.", "search for a molecule's low forms with the learned potential OrbMol-v2, 4 runs (2 to 22 atoms): 11 to 128 s each on 8 vCPUs (AMD EPYC, Intel Xeon).", "r²SCAN+rVV10 relaxation of a molecule in our DFT code, with the learned potential OrbMol-v2 choosing the steps, 5 runs (2 to 22 atoms): 12 to 102 s each on 16 vCPUs (AMD EPYC, Intel Xeon).", "r²SCAN+rVV10 single point of a molecule in our DFT code, with a search for lower electronic states, 4 runs (2 to 22 atoms): 32 to 132 s each on 8 vCPUs (AMD EPYC, Intel Xeon).", "rev-vdW-DF2 single point of a molecule in our DFT code, with a search for lower electronic states, 3 runs (2 to 8 atoms): 18 to 23 s each on 8 vCPUs (AMD EPYC).", "RPBE single point of a molecule in our DFT code, with a search for lower electronic states, 3 runs (2 to 8 atoms): 9 to 12 s each on 8 vCPUs (AMD EPYC).", "HSE06-D3(BJ) single point of a molecule in our DFT code, with a search for lower electronic states, 3 runs (2 to 8 atoms): 19 to 25 s each on 8 vCPUs (AMD EPYC).", "ωB97M-V single point of a molecule in our DFT code, with a search for lower electronic states, 3 runs (2 to 8 atoms): 65 to 103 s each on 8 vCPUs (AMD EPYC).", "r²SCAN+rVV10 single point of a molecule in our DFT code, with a search for lower electronic states (22 atoms): 126 s on 16 vCPUs (Intel Xeon).", "rev-vdW-DF2 single point of a molecule in our DFT code, with a search for lower electronic states (22 atoms): 64 s on 16 vCPUs (Intel Xeon).", "RPBE single point of a molecule in our DFT code, with a search for lower electronic states (22 atoms): 60 s on 16 vCPUs (Intel Xeon).", "HSE06-D3(BJ) single point of a molecule in our DFT code, with a search for lower electronic states (22 atoms): 91 s on 16 vCPUs (Intel Xeon).", "ωB97M-V single point of a molecule in our DFT code, with a search for lower electronic states (22 atoms): 197 s on 16 vCPUs (AMD EPYC).", "r²SCAN+rVV10 single point of the bulk crystal in our DFT code, with a search for lower electronic states (16 atoms): 11 s on 16 vCPUs (AMD EPYC).", "rev-vdW-DF2 single point of the bulk crystal in our DFT code, with a search for lower electronic states (16 atoms): 7 s on 16 vCPUs (AMD EPYC).", "RPBE single point of the bulk crystal in our DFT code, with a search for lower electronic states (16 atoms): 6 s on 16 vCPUs (AMD EPYC).", "HSE06-D3(BJ) single point of the bulk crystal in our DFT code, with a search for lower electronic states (16 atoms): 19 s on one H100.", "ωB97M-V single point of the bulk crystal in our DFT code, with a search for lower electronic states (16 atoms): 21 s on one H100."]}